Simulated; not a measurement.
{"formula": "Rh2CrGe", "space_group": "I4/mmm", "property": "relaxed structure and formation energy", "method": {"name": "r²SCAN", "program": "dft", "known_error": "On magnetic metals in our tests, it missed measured formation enthalpies by 0.08 eV per atom and volumes by 2% on average. Its competing phases and elements may have used any of our builds. Put on one zero, their energies agreed within 0.13 meV per atom in nine of ten, but about one magnetic run in fifty ended in another state."}, "notes": ["A learned potential took the relaxation's first steps, and DFT finished it. No distortion of lower symmetry was looked for, except any that an order of spins or orbitals brings, so the crystal may be unstable against one.", "The hull is built from a list of measured and predicted phases of these elements, in the same method. Most of those were relaxed by a learned potential and then loosely by DFT, which in a few left the potential's cell as it was.", "In our tests the cohesive energies of 22 transition metals missed by 0.4 eV per atom on average, and a compound carries its elements' errors in proportion.", "The states at the Fermi level are averaged over about 0.1 eV.", "r²SCAN puts the magnetic metals Cr, Fe and Co too low in energy beside many of their compounds, so one that has been made can seem unstable, most of all where that element is among its competing phases. In our tests, the formation energies of CoSb, Co₂P, Zr₂Co, HfCo₂, FeGe, FeSi and Cr₃Si lay about 0.1 to 0.2 eV per atom above measured ones, but those of Pt's alloys with Cr or Fe (CrPt₃, FePt, FePt₃ and Fe₃Pt) lay about as far below.", "r²SCAN can give a metal moments that are too large, or that the real one lacks, and can choose the wrong order."], "values": {"formation_energy_eV_per_atom": -0.444, "energy_above_hull_meV_per_atom": 0, "cohesive_energy_eV_per_atom": 5.01, "band_gap_eV": 0.0, "states_at_fermi_level_per_eV_per_atom": 0.37, "unenhanced_sommerfeld_coefficient_mJ_per_K2_per_mol_of_atoms": 0.87, "density_g_per_cm3": 10.08, "volume_Å3_per_atom": 13.6, "magnetic_order": "antiferromagnetic", "kind_of_order_is_decided_in_this_method": true, "net_moment_μB_per_formula_unit": 0.0, "dimensions_of_bonding": 3, "is_polar": false, "nearest_neighbours_Å": {"Rh–Cr": 2.64, "Rh–Ge": 2.64}, "neighbours": {"Rh": "4 Cr at 2.64 Å, 4 Ge at 2.64 Å and 4 Rh at 2.78 Å [cuboctahedron]", "Cr": "8 Rh at 2.64 Å and 4 Ge at 2.78 Å [cuboctahedron]", "Ge": "8 Rh at 2.64 Å and 4 Cr at 2.78 Å [cuboctahedron]"}, "shortest_distances_of_other_pairs_Å": {"Cr–Cr": 3.94, "Ge–Ge": 3.94}, "lowest_mixture_of_other_formulas": [{"formula": "Rh3Ge2", "space_group": "P-3m1", "share_of_atoms": 0.417, "formation_energy_eV_per_atom": -0.516, "structure_is_by_analogy": true}, {"formula": "CrRh", "space_group": "P4/mmm", "share_of_atoms": 0.333, "formation_energy_eV_per_atom": -0.15, "structure_is_by_analogy": true}, {"formula": "CrRhGe", "space_group": "P-62m", "share_of_atoms": 0.25, "formation_energy_eV_per_atom": -0.383, "structure_is_by_analogy": true}], "energy_above_that_mixture_meV_per_atom": -83}, "structure": {"cell": {"a": 3.938, "c": 7.015}, "sites": [["Rh", "4d", 0, 0.5, 0.25], ["Cr", "2a", 0, 0, 0], ["Ge", "2b", 0, 0, 0.5]], "relaxed_in": "r²SCAN", "before_relaxation": {"source": "a calculated one from the Alexandria database", "space_group": "I4/mmm", "cell": {"a": 3.935, "c": 7.136}, "sites": [["Rh", "4d", 0, 0.5, 0.25], ["Cr", "2a", 0, 0, 0], ["Ge", "2b", 0, 0, 0.5]]}}, "notes_on_the_results": {"notes": ["The formation energy is relative to fcc Rh, antiferromagnetic bcc Cr and diamond Ge.", "Another structure of this formula, one built by analogy with a form of Rh₂MnGe, in space group Fm-3m, lies 58 meV per atom above the crystal.", "The relaxed crystal is itself among the listed phases, one built by analogy with a form of Rh₂CrSn."]}, "run_times": {"relaxation_and_ground_state": ["The learned potential PET-OMat, first guess at the structure, which DFT may not use (4 atoms): 6 s on 4 vCPUs (AMD EPYC).", "r²SCAN single point, 11 runs: from 6 s (4 atoms, 800 k-points, light settings) to 60 s (16 atoms, 200 k-points, spin-polarised, light settings) on 4 vCPUs (AMD EPYC), summing to 3.0 min.", "r²SCAN single point, 3 runs (spin-polarised, light settings): from 10 s (8 atoms, 500 k-points) to 17 s (16 atoms, 216 k-points) on 16 vCPUs (AMD EPYC), summing to 40 s.", "r²SCAN relaxation (4 atoms, 800 k-points, spin-polarised, 5 steps): 19 s on 4 vCPUs (AMD EPYC).", "r²SCAN relaxation, 2 runs (spin-polarised): 10 s (8 atoms, 384 k-points, 4 steps) and 19 s (4 atoms, 3,888 k-points, 5 steps) on 16 vCPUs (AMD EPYC).", "r²SCAN single point with band energies (8 atoms, 810 k-points, bands at 205 k-points, spin-polarised): 13 s on 16 vCPUs (AMD EPYC).", "Together these used 36 vCPU-minutes."]}}